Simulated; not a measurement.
{"formula": "HfRhSb", "space_group": "F-43m", "property": "Pockels effect", "method": {"name": "r²SCAN perturbation theory for χ⁽²⁾, the Raman tensors, the Born charges and the vibrations at Γ, in a clamped cell at 0 K and at low optical frequency", "program": "The DFT code, with our own scripts for combining those by Veithen, Gonze and Ghosez's formula", "known_error": "In our tests on three crystals whose gaps in r²SCAN are under 1.5 eV, CdSe's r was 0.9 times the measured one, GaAs's 1.4 times, and CuCl's had the wrong sign."}, "notes": ["r is in Voigt's notation, with x, y and z along a, b and c. Symmetry gives the entries that aren't listed, and all change sign in the inverted crystal.", "Each largest value is over all polarisations of the light and directions of the field. The field's sense, which isn't given, is the one that makes r positive, and its parts' signs follow that.", "A field E changes the refractive index n by −n³rE/2.", "A direction in square brackets is a lattice vector's.", "The values leave out spin–orbit coupling.", "The remaining notes are on the crystal's structure and ground state.", "The gap in r²SCAN is typically 20 to 30% too narrow, by our tests."], "caution": "The crystal's structure or ground state is in some doubt; see the notes after the results.", "structure": {"cell": {"a": 6.265}, "sites": [["Hf", "4a", 0, 0, 0], ["Rh", "4c", 0.25, 0.25, 0.25], ["Sb", "4b", 0.5, 0.5, 0.5]], "relaxed_in": "r²SCAN", "starting_structure": "a calculated one from the Open Quantum Materials Database"}, "values": {"largest_r_pm_per_V": 0.35, "largest_n3r_pm_per_V": 19.5, "largest_n3r_over_the_permittivity_along_the_field_pm_per_V": 0.95, "of_the_largest_r": {"light_polarised": "along [111]", "field": "along [111]", "electrons_part_pm_per_V": 1.79, "ions_part_pm_per_V": -1.44, "clamped_permittivity_along_the_field": 20.6, "vibrations_that_give_most": [{"frequency_cm-1": 202, "part_pm_per_V": -1.07, "kinetic_energy": "70% on Rh and 25% on Sb"}, {"frequency_cm-1": 161, "part_pm_per_V": -0.37, "kinetic_energy": "51% on Hf and 45% on Sb"}]}, "r_pm_per_V": {"r41": 0.3}, "electrons_parts_pm_per_V": {"r41": 1.55}, "ions_parts_pm_per_V": {"r41": -1.25}, "refractive_index": 3.817}, "ground_state": {"method": "r²SCAN", "program": "dft", "energy_above_hull_meV_per_atom": 0, "magnetic_order": "none"}, "notes_on_the_results": {"notes": ["The electrons' response keeps r²SCAN's own gap, which is about 1.3 eV on its k-mesh, though a mesh can miss the band edges. The cell is clamped, as above its acoustic resonances, so the part that a piezoelectric strain adds is left out.", "The product n³r is largest for about the same light and field as r.", "The ratio of n³r to the clamped permittivity along the field is largest for about the same light and field as r.", "The remaining notes are on the crystal's structure and ground state.", "Learned potentials relaxed some other structures of this formula and put them higher, and DFT didn't calculate them, so one may still be lower."]}, "run_times": {"this_property": ["r²SCAN DFPT Raman tensors and χ⁽²⁾ with their ground state (3 atoms, 5×5×5 k-mesh, 8×8×8 k-mesh for the density and further k-points of its own for the field's response): 61 s on 16 vCPUs (AMD EPYC).", "r²SCAN DFPT Γ-point phonons, permittivity and Born charges with their ground state (3 atoms, 6×6×6 k-mesh, further k-points of its own for the field's response): 11 s on 4 vCPUs (AMD EPYC).", "Together these used 17 vCPU-minutes."]}}